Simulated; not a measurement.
{"formula": "C12H14N2O6S", "space_group": "C2/c", "property": "relaxed structure and formation energy", "method": {"name": "r²SCAN+rVV10", "program": "dft", "known_error": "On molecular and organic crystals with hydrogen in our tests, none with a Hubbard U, it put 14 formation energies 0.1 eV per atom below their measured enthalpies, and made volumes 5% too small, on average. Its competing phases and elements may have used any of our builds. Put on one zero, their energies agreed within 0.13 meV per atom in nine of ten, but about one magnetic run in fifty ended in another state."}, "notes": ["The hull is built from a list of measured and predicted phases of these elements, in the same method. Most of those were relaxed by a learned potential and then loosely by DFT, which in a few left the potential's cell as it was.", "The formation energy leaves out zero-point energy, which matters with so much hydrogen.", "The cohesive energy is relative to free atoms, and not to free molecules.", "An organic compound can lie far above the hull and still keep, since its bonds change only over high barriers.", "The groups are judged by their atoms' distances, and leave out bonds to metals.", "A label such as C1 counts that element's sites, in the structure's order.", "The formation energy is relative to graphite, H₂ molecules, O₂ molecules, N₂ molecules and orthorhombic S₈.", "Our list of phases has no other structure of this formula, so none was compared.", "In a crystal of molecules, the gap in r²SCAN+rVV10 was typically 35 to 45% narrower than by G₀W₀ in our tests."], "structure": {"cell": {"a": 14.441, "b": 8.75, "c": 11.002, "beta": 109.99}, "sites": [["C", "8f", 0.0308, 0.0997, 0.3148], ["C", "8f", 0.0305, 0.372, 0.3143], ["C", "8f", 0.0621, 0.2356, 0.3811], ["C", "8f", 0.1105, 0.0908, 0.988], ["C", "8f", 0.1883, 0.2947, 0.1241], ["C", "8f", 0.1946, 0.4655, 0.1162], ["H", "8f", 0.054, 0.4796, 0.3638], ["H", "8f", 0.1088, 0.2344, 0.4815], ["H", "8f", 0.123, 0.4818, 0.6001], ["H", "8f", 0.1551, 0.259, 0.1949], ["H", "8f", 0.2213, 0.5001, 0.0386], ["H", "8f", 0.2456, 0.4924, 0.7081], ["H", "8f", 0.2405, 0.2614, 0.854], ["O", "8f", 0.071, 0.2685, 0.7126], ["O", "8f", 0.1249, 0.2405, 0.9967], ["O", "8f", 0.1412, -0.0016, 0.074], ["N", "8f", 0.0545, 0.0505, 0.8614], ["S", "4e", 0, 0.8139, 0.25]], "relaxed_in": "r²SCAN+rVV10", "before_relaxation": {"source": "a measured one from the Crystallography Open Database", "space_group": "C2/c", "cell": {"a": 14.877, "b": 8.858, "c": 11.119, "beta": 111}, "sites": [["C", "8f", 0.0293, 0.0942, 0.315], ["C", "8f", 0.03, 0.3626, 0.3149], ["C", "8f", 0.0604, 0.2271, 0.3801], ["C", "8f", 0.1105, 0.0941, 0.9885], ["C", "8f", 0.1867, 0.294, 0.124], ["C", "8f", 0.1948, 0.4634, 0.1171], ["H", "8f", 0.0501, 0.4557, 0.3588], ["H", "8f", 0.1018, 0.2266, 0.468], ["H", "8f", 0.1307, 0.4914, 0.593], ["H", "8f", 0.1583, 0.2663, 0.189], ["H", "8f", 0.223, 0.4893, 0.0525], ["H", "8f", 0.2361, 0.4979, 0.7014], ["H", "8f", 0.2488, 0.2532, 0.8514], ["O", "8f", 0.0689, 0.2696, 0.7146], ["O", "8f", 0.125, 0.2422, 0.9964], ["O", "8f", 0.1415, 0.0037, 0.0719], ["N", "8f", 0.0537, 0.055, 0.86], ["S", "4e", 0, 0.8111, 0.25]]}}, "values": {"formation_energy_eV_per_atom": -0.36, "energy_above_hull_meV_per_atom": 240, "cohesive_energy_eV_per_atom": 4.79, "band_gap_eV": 4.06, "gap_is_direct": false, "least_direct_gap_eV": 4.13, "density_g_per_cm3": 1.6, "volume_Å3_per_atom": 9.33, "magnetic_order": "none", "covalent_groups_of_non_metals_per_formula_unit": {"C12H14N2O6S": 1}, "dimensions_of_bonding": 0, "is_polar": false, "nearest_neighbours_Å": {"C–H": 1.08, "C–O": 1.21, "C–C": 1.39, "C–N": 1.4, "O–S": 1.42}, "neighbours": {"C1": "2 C at 1.39 and 1.40 Å and 1 N at 1.41 Å", "C2 and C3": "1 H at 1.08 Å and 2 C at 1.39 Å (C–C–C 118 to 121°)", "C4": "2 O at 1.21 and 1.33 Å and 1 N at 1.40 Å", "C5": "2 H at 1.09 Å (109° apart), 1 O at 1.47 Å and 1 C at 1.50 Å (O–C–C 107°)", "C6": "3 H at 1.09 Å and 1 C at 1.50 Å", "H1, H2, H3, H4, H5, H6 and H7": "1 C at 1.08 to 1.09 Å", "O1": "1 S at 1.42 Å", "O2": "2 C at 1.33 and 1.47 Å (115° apart)", "O3": "1 C at 1.21 Å", "N": "2 C at 1.40 and 1.41 Å (126° apart) and 1 S at 1.69 Å", "S": "2 O at 1.42 Å (119° apart) and 2 N at 1.69 Å"}, "lowest_mixture_of_other_formulas": [{"formula": "C", "share_of_atoms": 0.329}, {"formula": "(NH4)2CO3·H2O", "space_group": "Pnma", "share_of_atoms": 0.243, "formation_energy_eV_per_atom": -0.855, "structure_is_from": "OQMD"}, {"formula": "H2O", "space_group": "R-3", "share_of_atoms": 0.214, "formation_energy_eV_per_atom": -1.067, "structure_is_from": "the Materials Project"}, {"formula": "(NH4)2SO4", "space_group": "Pna2_1", "share_of_atoms": 0.161, "formation_energy_eV_per_atom": -0.92, "structure_is_from": "the Materials Project"}, {"formula": "(NH4)2S5", "space_group": "P2_1/c", "share_of_atoms": 0.054, "formation_energy_eV_per_atom": -0.3, "structure_is_from": "the Materials Project"}], "energy_above_that_mixture_meV_per_atom": 240}, "measured": ["Measured at 120 K: a = 14.877 Å, b = 8.858 Å, c = 11.119 Å and β = 111.00° (Hof et al., Organic Letters, 2001; COD 1507543). The relaxed volume is 4.5% smaller. In the measured cell, the relaxed fractional coordinates put every atom but H within 0.09 Å of its measured place, and every H within 0.23 Å. A measured place of H is often rough, above all where it was found with X-rays, which hardly see H and put it too near the atom that it is bonded to."], "notes_on_the_results": {"notes": ["DFT reaches this structure both by itself and after a learned potential has taken the relaxation's first steps. No distortion of lower symmetry was looked for, except any that an order of spins or orbitals brings, so the crystal may be unstable against one.", "The strongest bonds, judged by their lengths, form separate C₁₂H₁₄O₆N₂S groups, and the shortest contact between those is H–O at 2.40 Å. Between atoms other than H it is O–O at 3.14 Å.", "No moments survive from a start with parallel spins.", "The band gap is indirect, from a point near k = (0, 0.5, 0) to Γ. The least direct gap lies at a point near k = (0, 0.46, 0). Here k is in the reciprocal axes of the conventional cell."]}, "run_times": {"relaxation_and_ground_state": ["The learned potential PET-MAD, first guess at the structure, which DFT may not use (70 atoms): 42 s on 4 vCPUs (AMD EPYC).", "r²SCAN+rVV10 single point, 2 runs (70 atoms, spin-polarised): 19 s (18 k-points) and 39 s (15 k-points) on 16 vCPUs (Intel Xeon).", "r²SCAN+rVV10 relaxation, 5 runs (70 atoms): from 13 s (15 k-points, 8 steps) to 43 s (15 k-points, 14 steps) on 16 vCPUs, summing to 2.2 min.", "r²SCAN+rVV10 single point with band energies, 2 runs (70 atoms, 18 k-points): 23 s (bands at 23 k-points) and 30 s (bands at 51 k-points) on 16 vCPUs (Intel Xeon).", "Together these used 67 vCPU-minutes."]}}